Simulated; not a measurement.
{"formula": "Ba2SiP3", "space_group": "Cmce", "property": "orbital make-up of the electronic states", "method": {"name": "r²SCAN+rVV10, with Löwdin's projections of the states", "program": "our DFT code", "known_error": "In our tests on 61 crystals, our DFT code and VASP agreed within 0.05 eV on a centre and 1 point on a share nine times in ten, but another choice of orbitals often changes a share by 10 to 60% of itself, and typically moves a centre by 0.1 eV, or by 0.3 for an early metal's d and 0.7 for a metal's p."}, "notes": ["Our DFT code projects the states on free atoms' orbitals, made orthogonal by Löwdin's method, and our own script averages over energy, so counts and shares are approximate.", "A shell's centre is the mean energy of the middle 80% of its filled states, over all its element's atoms, and its marks are the means around their 10% and 90% points. Its count includes its share of the bonds, so a formally empty shell has one too.", "Energies are from the Fermi level, and states are counted down to −17 eV. A shell may have gaps between its marks, so its centre is a mean and needn't be a level. Weight in a distant band can pull a mark far out, and the centre too.", "Densities of states are of both spins, and are converged to about 5%, except beside narrow peaks and in dips. Those at the Fermi level are averaged over about 0.1 eV, so beside a steep edge they take in its tail.", "The rest of the states lies in shells that aren't named, such as most elements' outer s, or in no orbital, as between the atoms. Most metals' empty p shells aren't projected on, so their neighbours' counts and shares take in part of that weight.", "The empty d shell of Ba is projected on for the shares, and not for the counts.", "The d shell of Ba is wide enough to take in part of the neighbours' states, so its weight at the Fermi level can be too high.", "These states are calculated without spin–orbit coupling, which would split Ba 5p."], "structure": {"cell": {"a": 6.328, "b": 13.421, "c": 15.458}, "sites": [["Ba", "8f", 0, 0.0524, 0.1557], ["Ba", "8f", 0, 0.1421, 0.5638], ["Si", "8f", 0, 0.2461, 0.3457], ["P", "8e", 0.25, 0.3169, 0.25], ["P", "8f", 0, 0.0847, 0.3625], ["P", "8f", 0, 0.1516, 0.958]], "relaxed_in": "r²SCAN+rVV10", "starting_structure": "a calculated one from the Alexandria database"}, "values": {"filled_shells": {"Ba 5p": {"electrons_per_atom": 6.0, "centre_eV": -12.61, "lower_mark_eV": -13.0, "upper_mark_eV": -11.5}, "Si 3p": {"electrons_per_atom": 2.5, "centre_eV": null, "lower_mark_eV": null, "upper_mark_eV": -1.9}, "P 3p": {"electrons_per_atom": 4.3, "centre_eV": -1.62, "lower_mark_eV": -5.2, "upper_mark_eV": -0.3}}, "states_at_the_fermi_level_per_eV_per_atom": 0.38, "mean_states_per_eV_per_atom_in_ranges_from_the_fermi_level": {"−1.5 to 0 eV": 0.88, "−0.3 to 0 eV": 0.68, "0 to 0.3 eV": 0.23, "0 to 1.5 eV": 0.095}, "shares_at_the_fermi_level_percent": {"P 3p": 83, "Ba 5d": 10, "Si 3p": 1, "the rest": 6}, "states_at_the_fermi_level_per_eV_per_atom_of_its_element": {"Ba 5d": 0.11, "Si 3p": 0.023, "P 3p": 0.63}}, "ground_state": {"method": "r²SCAN+rVV10", "program": "our DFT code", "energy_above_hull_meV_per_atom": 92, "magnetic_order": "none"}, "notes_on_the_results": {"notes": ["Part of Si 3p lies far down, among the s bands, which pull its lower mark down to −10.1 eV, and can pull its centre too, which comes out at −5.16 eV, so neither is given as a value.", "Within 1.5 eV of the Fermi level the density of states, per eV and atom and averaged over about 0.1 eV, is highest (1.19) at −0.40 eV. It stays above half of that from −1.28 to −0.12 eV. Within 1.5 eV of the Fermi level it is lowest (0.050) at +0.70 eV."]}, "run_times": {"this_property": ["Our DFT code, r²SCAN+rVV10 single point with density of states, 2 runs (24 atoms, 108 k-points, 720-point k-mesh for the density of states): 3.1 to 4.4 min each on 16 vCPUs (Intel Xeon).", "Of these, the runs added for the analysis of the shells (methods run: r²SCAN+rVV10) used 70 vCPU-minutes.", "Of these, the runs added for the analysis of the Fermi level (methods run: r²SCAN+rVV10) used 50 vCPU-minutes.", "A calculation may also rest on runs that weren't added for it."]}}